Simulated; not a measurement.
{"formula": "AgAu6Zn2", "space_group": "P-62m", "property": "electric field gradients and quadrupole couplings", "method": {"name": "r²SCAN", "program": "dft", "known_error": "These runs use's own PAW data, which differ from the ground state's."}, "notes": ["The gradients are for atoms at rest. Vzz is the tensor's principal value of largest size. A coupling is the size of eQVzz/h, for the isotope's tabulated quadrupole moment Q (Stone, IAEA, INDC(NDS)-0833, 2021). A site's number counts its element's sites in the structure's order.", "Spin–orbit coupling is left out, which can move the gradients at and beside Au. In our tests it moved some heavy elements' by next to nothing, and Bi's in Bi₂Se₃ by over half."], "caution": "Some of these results are doubtful; see the notes after them.", "structure": {"cell": {"a": 7.721, "c": 2.92}, "sites": [["Ag", "1a", 0, 0, 0], ["Au", "3f", 0.3663, 0, 0], ["Au", "3g", 0.6866, 0, 0.5], ["Zn", "2d", "1/3", "2/3", 0.5]], "relaxed_in": "r²SCAN", "starting_structure": "a calculated one from the Alexandria database"}, "values": {"sites": {"Ag": {"Vzz_1e21_V_per_m2": 3.49, "asymmetry": 0.0}, "Au1": {"Vzz_1e21_V_per_m2": 11.2, "asymmetry": 0.46, "Vzz_axis": "at right angles to c", "isotope": "197Au", "quadrupole_coupling_size_MHz": 149, "highest_NQR_line_MHz": 76.9}, "Au2": {"Vzz_1e21_V_per_m2": 6.34, "asymmetry": 0.19, "Vzz_axis": "at right angles to c", "isotope": "197Au", "quadrupole_coupling_size_MHz": 83.9, "highest_NQR_line_MHz": 42.2}, "Zn": {"Vzz_1e21_V_per_m2": 4.83, "asymmetry": 0.0, "isotope": "67Zn", "quadrupole_coupling_size_MHz": 14.3, "highest_NQR_line_MHz": 4.28}}}, "ground_state": {"method": "r²SCAN", "program": "dft", "energy_above_hull_meV_per_atom": 42, "magnetic_order": "none"}, "notes_on_the_results": {"notes": ["At Au2, a coarser mesh of k-points changes the gradient by 10%.", "By Löwdin's projections in the DFT code, Au1's d orbitals hold 9.79 electrons, and dxy + dx²−y² − (dxz + dyz)/2 − dz² is 0.00, with z along the axis of Vzz; Au2's d orbitals hold 9.79 electrons, and dxy + dx²−y² − (dxz + dyz)/2 − dz² is +0.01, with z along the axis of Vzz. These counts move charge from anions to cations, so they compare only between sites with like neighbours, and to about 0.03 electron. A positive imbalance makes Vzz more positive, but uneven p orbitals, which aren't counted, often outweigh it.", "The gradient at Au1 and Au2 is less sure than the known error says. Those of linear gold(I) were 11 to 38% too small, and those of square-planar gold(III) up to 1.9 mm/s off, most of all where the measured one is near zero.", "At Ag and Zn, a coarser mesh of k-points may change the gradient by up to a quarter, or by 0.04 × 10²¹ V/m² where it is small."]}, "run_times": {"this_property": ["r²SCAN single point with electric field gradients (9 atoms, 3,388 k-points): 2.5 min on 4 vCPUs (Intel Xeon).", "r²SCAN single point with electric field gradients on a coarser k-mesh as a check (9 atoms, 1,782 k-points): 43 s on 4 vCPUs (Intel Xeon).", "r²SCAN single point (9 atoms, 833 k-points): 59 s on 4 vCPUs (Intel Xeon).", "Together these used 17 vCPU-minutes."]}}